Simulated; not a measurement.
{"formula": "WOF4", "space_group": "P-1", "property": "relaxed structure and ground state", "method": {"name": "revPBE", "program": "dft", "in_general": "The crystal is relaxed with density functional theory in a plane-wave PAW code, using revPBE, a GGA functional, with spin. DFT starts from a learned potential's guess (PET-MAD or PET-OMat) where that lies near the starting structure, and from the starting structure too where the guess goes far. A few collinear magnetic orders are tried wherever a moment survives, and the relaxation keeps the starting symmetry unless such an order lowers it. All this is at 0 K, for perfectly ordered crystals, without zero-point energy, spin–orbit coupling, a Hubbard U or long-range dispersion forces.", "caveats": ["The real crystal has rings of four W joined through F, with O and F mixed on outer sites. This is an ordered model of it, in P-1."]}, "caution": "Some of these results are doubtful; see the notes after them.", "values": {"volume_Å3_per_atom": 28.33, "density_g_per_cm3": 2.7, "formation_energy_eV_per_atom": -2.551, "band_gap_eV": 4.73, "least_direct_gap_eV": 4.73, "magnetic_order": "none"}, "structure": {"cell": {"a": 6.659, "b": 10.29, "c": 10.481, "alpha": 108.78, "beta": 90.75, "gamma": 90.06}, "sites": [["W", "2i", 0.0181, 0.1712, 0.2936], ["W", "2i", 0.2106, 0.7452, 0.2816], ["O", "2i", 0.1045, 0.1538, 0.1381], ["O", "2i", 0.293, 0.5854, 0.2649], ["F", "2i", 0.0599, 0.2831, 0.7693], ["F", "2i", 0.0816, 0.6507, 0.6531], ["F", "2i", 0.1152, 0.8028, 0.4638], ["F", "2i", 0.0818, 0.9945, 0.3091], ["F", "2i", 0.2423, 0.2352, 0.4049], ["F", "2i", 0.2449, 0.8949, 0.7399], ["F", "2i", 0.2649, 0.7594, 0.1128], ["F", "2i", 0.566, 0.1444, 0.6484]], "relaxed_in": "revPBE", "starting_structure": "a guess, made by exchanging O and F in an entry of the Crystallography Open Database", "before_relaxation": {"space_group": "P-1", "cell": {"a": 5.15, "b": 8.676, "c": 8.676, "alpha": 112.42, "beta": 93, "gamma": 93}, "sites": [["W", "2i", 0, 0.2059, 0.2941], ["W", "2i", 0.2649, 0.7368, 0.2368], ["O", "2i", 0.1081, 0.1684, 0.1078], ["O", "2i", 0.3448, 0.5554, 0.228], ["F", "2i", 0.0782, 0.3331, 0.8331], ["F", "2i", 0.1081, 0.6078, 0.6684], ["F", "2i", 0.1285, 0.7816, 0.4734], ["F", "2i", 0.1285, 0.9734, 0.2816], ["F", "2i", 0.3103, 0.2844, 0.4224], ["F", "2i", 0.3103, 0.9224, 0.7844], ["F", "2i", 0.3448, 0.728, 0.0554], ["F", "2i", 0.4419, 0.1355, 0.6355]]}}, "notes_on_the_results": {"notes": ["Relaxed WOF₄: space group P-1, 24 atoms in the primitive cell, 28.33 Å³ per atom, 2.70 g/cm³", "Neighbours: W1 and W2 have 1 O at 1.69 Å and 5 F (4 at 1.86 to 1.92 and 1 at 2.63 to 2.64 Å) [WOF₄ square pyramid]. O1 and O2 have 1 W at 1.69 Å. F1, F2, F5, F6, F7 and F8 have 1 W at 1.86 to 1.87 Å. F3 and F4 have 2 W (1 at 1.92 and 1 at 2.63 to 2.64 Å) (168 to 169° apart).", "The strongest bonds, judged by their lengths, form separate W₄O₄F₁₆ groups, and the shortest contact between those is F–F at 3.64 Å.", "DFT ends in this structure both from the starting structure and from a learned potential's guess.", "Formation energy: −2.551 eV per atom, from bcc W (space group Im-3m), O₂ molecules and F₂ molecules.", "Magnetism: no moments survive from a start with parallel spins.", "Band gap (revPBE): 4.73 eV, direct, at the zone-boundary point k = (0.5, 0, 0). The conduction bands are as low at a point near k = (0.22, 0.29, 0.14), to within 0.01 eV. Here k is in the reciprocal axes of the conventional cell."], "on_the_method": {"caveats": ["Its layers, chains or molecules are all but unbound in this functional, so its volume probably depends on where the relaxation stopped."]}}, "run_times": {"this_calculation": ["The learned potential PET-MAD, first guess at the structure, which DFT may not use (24 atoms): 15 s on 4 vCPUs (AMD EPYC).", "revPBE single point, 2 runs (24 atoms, 36 k-points, spin-polarised): 5 to 24 s each on 16 vCPUs.", "revPBE relaxation, 6 runs (24 atoms): from 5 s (18 k-points, 2 steps) to 1.7 min (18 k-points, 13 steps) on 16 vCPUs (AMD EPYC), summing to 2.8 min.", "revPBE single point with band energies, 2 runs (24 atoms, 18 k-points): 7 s (bands at 38 k-points) and 12 s (bands at 62 k-points) on 16 vCPUs (AMD EPYC).", "Together these used 58 vCPU-minutes."]}}